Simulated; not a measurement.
{"formula": "K2SnHBr5", "space_group": "Cmc2_1", "property": "orbital make-up of the electronic states", "method": {"name": "r²SCAN+rVV10, with Löwdin's projections of the states", "program": "our DFT code", "known_error": "In our tests on 61 crystals, our DFT code and VASP agreed within 0.05 eV on a centre and 1 point on a share nine times in ten, but another choice of orbitals often changes a share by 10 to 60% of itself, and typically moves a centre by 0.1 eV, or by 0.3 for an early metal's d and 0.7 for a metal's p."}, "notes": ["Our DFT code projects the states on free atoms' orbitals, made orthogonal by Löwdin's method, and our own script averages over energy, so counts and shares are approximate.", "A shell's centre is the mean energy of the middle 80% of its filled states, over all its element's atoms, and its marks are the means around their 10% and 90% points. Its count includes its share of the bonds, so a formally empty shell has one too.", "Energies are from the valence-band top, and states are counted down to −12 eV, or −17 for K 3p, Sn 5s, Sn 5p and Br 4p. A shell may have gaps between its marks, so its centre is a mean and needn't be a level. Weight in a distant band can pull a mark far out, and the centre too.", "The shares of the highest filled and the lowest empty state are means over any states that are degenerate with them. Those within 0.3 eV can differ, since a flatter band nearby can outweigh that state.", "The rest of the states lies in shells that aren't named, such as most elements' outer s, or in no orbital, as between the atoms. Most metals' empty p shells aren't projected on, so their neighbours' counts and shares take in part of that weight.", "These states are calculated without spin–orbit coupling, which would split Br 4p and Sn 5p.", "The remaining notes are on the crystal's structure and ground state.", "The gap of a halide in r²SCAN+rVV10 is typically 25 to 35% too narrow, by our tests."], "values": {"filled_shells": {"K 3p": {"electrons_per_atom": 6.0, "centre_eV": -13.03, "lower_mark_eV": -13.1, "upper_mark_eV": -12.9}, "Sn 5s": {"electrons_per_atom": 2.0, "centre_eV": -4.96, "lower_mark_eV": -6.9, "upper_mark_eV": -0.2}, "Sn 5p": {"electrons_per_atom": 1.4, "centre_eV": null, "lower_mark_eV": null, "upper_mark_eV": -2.5}, "H 1s": {"electrons_per_atom": 0.5, "centre_eV": -6.44, "lower_mark_eV": -6.5, "upper_mark_eV": -6.0}, "Br 4p": {"electrons_per_atom": 5.5, "centre_eV": -2.34, "lower_mark_eV": -4.5, "upper_mark_eV": -1.2}}, "shares_within_0.3_eV_of_the_valence_band_top_percent": {"Br 4p": 71, "Sn 5s": 27, "the rest": 2}, "shares_within_0.3_eV_of_the_conduction_band_bottom_percent": {"Sn 5p": 75, "Br 4p": 11, "the rest": 14}, "shares_of_the_highest_filled_state_percent": {"Br 4p": 72, "Sn 5s": 27, "the rest": 1}, "shares_of_the_lowest_empty_state_percent": {"Sn 5p": 74, "Br 4p": 9, "the rest": 17}}, "structure": {"cell": {"a": 4.451, "b": 18.722, "c": 12.926}, "sites": [["K", "4a", 0, 0.1228, 0], ["K", "4a", 0, 0.1334, 0.3419], ["Sn", "4a", 0, 0.1783, 0.6686], ["H", "4a", 0, 0.4807, 0.3023], ["Br", "4a", 0, 0.0257, 0.6643], ["Br", "4a", 0, 0.307, 0.013], ["Br", "4a", 0, 0.3127, 0.3275], ["Br", "4a", 0, 0.3403, 0.6696], ["Br", "4a", 0, 0.4952, 0.9086]], "relaxed_in": "r²SCAN+rVV10", "starting_structure": "a calculated one from the Alexandria database"}, "ground_state": {"method": "r²SCAN+rVV10", "program": "our DFT code", "energy_above_hull_meV_per_atom": 59, "magnetic_order": "none"}, "notes_on_the_results": {"notes": ["Part of Sn 5p lies far down, among the s bands, which pull its lower mark down to −13.9 eV, and can pull its centre too, which comes out at −4.13 eV, so neither is given as a value.", "The highest energy at which K 3p holds most of the states is −12.88 eV, and the next band begins 6.30 eV above that."]}, "run_times": {"this_property": ["Our DFT code, r²SCAN+rVV10 single point with density of states (18 atoms, 108 k-points, 845-point k-mesh for the density of states): 59 s on 16 vCPUs (AMD EPYC)."]}}